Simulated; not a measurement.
{"formula": "SrLaIn6", "space_group": "Pmm2", "property": "optical response and colour of a metal", "method": {"name": "r²SCAN", "program": "dft", "known_error": "In our tests on 21 metals, its reflectance near 633 nm missed the measured one by 4 percentage points in the median, but by 19 to 28 in copper, TiN and AuAl₂, and in an earlier test by 38 in VN."}, "notes": ["The spectrum is that of independent particles, without local fields or spin–orbit coupling. The free electrons' damping isn't calculated, but taken as 0.1 eV. The transitions between bands are smeared by 0.1 eV, and their lifetimes, which would smooth peaks and dips, are left out.", "A reflectance is a flat surface's at normal incidence, and the colour is that of its mirror reflection in daylight. They and ε are means over polarisations. The film is free-standing and has that mean ε, and the sunlight is AM1.5G. The sphere is far smaller than the wavelength, and a value for a range is a mean over photon energy. The dip is the lowest clear local minimum from 390 to 750 nm, and its place is only rough.", "r²SCAN misplaces the f levels of La, so the transitions from or to them are unreliable.", "The lowest plasmon is taken as the first energy at which ε₁ rises through zero with an ε₂ under 2, or under 5 if that zero is sharp. The strongest peak of energy loss can lie far higher. Over 8 eV ε₁ often grazes zero, so the plasmon can be many eV wide, and another zero could have counted. Its energy hasn't been tested against measurement."], "structure": {"cell": {"a": 4.957, "b": 6.725, "c": 6.758}, "sites": [["Sr", "1a", 0, 0, 0], ["La", "1d", 0.5, 0.5, 0.2145], ["In", "1b", 0, 0.5, 0.8709], ["In", "1c", 0.5, 0, 0.3568], ["In", "2g", 0, 0.2648, 0.4626], ["In", "2h", 0.5, 0.2479, 0.7492]], "relaxed_in": "r²SCAN", "starting_structure": "a calculated one from the Alexandria database"}, "values": {"unscreened_plasma_energy_of_free_electrons_eV": 3.9, "least_unscreened_plasma_energy_over_polarisations_eV": 2.57, "polarisation_of_plasmon_and_onset": "along b", "lowest_plasmon_eV": 11.26, "interband_onset_eV": null, "reflectance_percent": {"450 nm": 63, "550 nm": 63, "633 nm": 63, "650 nm": 63}, "permittivity_at_633_nm": {"ε1": -6.6, "ε2": 24}, "dip_in_reflectance": {"wavelength_nm": 420, "reflectance_percent": 61}, "interband_ε2": {"0.5 eV": 82, "0.75 eV": 50, "1 eV": 47, "1.25 eV": 42, "1.5 eV": 30, "2 eV": 24, "3 eV": 15, "5 eV": 3.8}, "plasmonic_quality_−ε1/ε2_at_633_nm": 0.28, "colour_CIELAB": {"L*": 84, "a*": -1, "b*": 1, "C*": 1}, "sunlight_absorbed_by_an_opaque_piece_percent": 33, "daylight_through_a_10_nm_film_percent": 19, "width_of_hyperbolic_range_eV": 0.0, "absorption_of_a_small_sphere_in_water_um2_per_um3": {"400 to 700 nm": 13, "700 to 1350 nm": 3.5}, "mean_interband_ε2_from_800_to_2500_nm": 47}, "ground_state": {"method": "r²SCAN", "program": "dft", "energy_above_hull_meV_per_atom": 61, "magnetic_order": "none"}, "notes_on_the_results": {"notes": ["The free electrons' plasma energy is 3.90 eV (4.2 along a, 4.6 along b and 2.6 along c). The plasmon is given for light polarised along b, where the crystal conducts best. With the transitions between bands, the lowest plasmon lies at 11.26 eV, where that polarisation's ε₁ rises through zero and ε₂, with the free electrons' part, is 0.21.", "For light polarised along b, the ε₂ of the transitions between bands is already over 1 at 0.3 eV, the lowest energy that is looked at, so no onset is given. A clear window, in which it stays under 1 just above the plasmon, is looked for only where the plasmon lies under 5 eV.", "At 633 nm, by axis, ε is −11 + 25i along a, −9.7 + 20i along b and 1.0 + 28i along c. Depending on the polarisation, it reflects 67% along a, 65% along b and 58% along c, a contrast of 8 points by the unrounded values.", "The absorption of a small sphere of it in water has no strong, clear peak between 0.5 and 5 eV, but rises to 107 μm² per μm³ by 5 eV. The sphere's plasmon needs ε₁ near −3.5 and a small ε₂.", "From 0.33 eV to 2.24 eV, ε₁ is negative for one polarisation and positive for another. But to count as hyperbolic it has to be larger in size than ε₂ in both, and no such range is 0.05 eV wide. Within that stretch it comes nearest at 0.99 eV, where ε is −26 + 58i along a, −5.1 + 56i along b and 14 + 32i along c."]}, "run_times": {"this_property": ["r²SCAN single point with independent-particle optics (8 atoms, 280 k-points, 140-point k-mesh for the optics, 130 bands, k·p interpolation between the k-points): 2.8 min on 4 vCPUs (Intel Xeon)."]}}